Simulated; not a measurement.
{"formula": "HfTa2AlC2", "space_group": "P6_3/mmc", "property": "electric field gradients and quadrupole couplings", "method": {"name": "r²SCAN", "program": "dft", "known_error": "In our tests on 74 crystals, 83 quadrupole couplings of various elements lay typically 10% from the measured ones, and within 25% four times in five, though small ones can be far off."}, "notes": ["The gradients are for atoms at rest. Vzz is the tensor's principal value of largest size. A coupling is the size of eQVzz/h, for the isotope's tabulated quadrupole moment Q (Stone, IAEA, INDC(NDS)-0833, 2021).", "Spin–orbit coupling is left out, which can move the gradients at and beside Hf and Ta. In our tests it moved some heavy elements' by next to nothing, and Bi's in Bi₂Se₃ by over half."], "caution": "Some of these results are doubtful; see the notes after them.", "structure": {"cell": {"a": 3.146, "c": 19.189}, "sites": [["Hf", "2a", 0, 0, 0], ["Ta", "4f", "1/3", "2/3", 0.1356], ["Al", "2b", 0, 0, 0.25], ["C", "4f", "1/3", "2/3", 0.5733]], "relaxed_in": "r²SCAN", "starting_structure": "a calculated one, made by putting other elements into a structure from the Materials Project or the Crystallography Open Database and relaxing it with the learned potential PET-OMat"}, "values": {"sites": {"Hf": {"Vzz_1e21_V_per_m2": 1.9, "asymmetry": 0.0, "isotope": "177Hf", "quadrupole_coupling_size_MHz": 155, "highest_NQR_line_MHz": 33.3}, "Ta": {"Vzz_1e21_V_per_m2": 9.87, "asymmetry": 0.0, "isotope": "181Ta", "quadrupole_coupling_size_MHz": 756, "highest_NQR_line_MHz": 162}, "Al": {"Vzz_1e21_V_per_m2": -4.07, "asymmetry": 0.0, "Vzz_axis": "along c", "isotope": "27Al", "quadrupole_coupling_size_MHz": 14.4, "highest_NQR_line_MHz": 4.33}, "C": {"Vzz_1e21_V_per_m2": 0.2, "asymmetry": 0.0}}}, "ground_state": {"method": "r²SCAN", "program": "dft", "energy_above_hull_meV_per_atom": 2, "magnetic_order": "none"}, "notes_on_the_results": {"notes": ["By Löwdin's projections, Al's p orbital along the axis of Vzz holds 0.98 electrons, and the two across it 0.68 each on average. These counts move charge from anions to cations, so they compare only between sites with like neighbours, and to about 0.03 electron. In our tests such counts followed large changes of a gradient, but not always those of about 10%.", "At Hf, Ta and C, a coarser mesh of k-points may change the gradient by up to a quarter, or by 0.04 × 10²¹ V/m² where it is small."]}, "run_times": {"this_property": ["r²SCAN single point with electric field gradients (12 atoms, 1,600 k-points): 10 s on 16 vCPUs (AMD EPYC).", "r²SCAN single point with electric field gradients (12 atoms, 768 k-points): 24 s on 4 vCPUs (Intel Xeon).", "r²SCAN single point (12 atoms, 768 k-points): 18 s on 4 vCPUs (AMD EPYC).", "Together these used 5.5 vCPU-minutes."]}}